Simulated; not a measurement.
{"formula": "Mg2MnWO6", "space_group": "R3", "property": "lattice thermal conductivity", "of": {"temperature_K": 600}, "method": {"name": "the phonons' Boltzmann equation with three-phonon, four-phonon and isotope scattering but none by spins, and wave-like tunnelling between branches, on forces from r²SCAN+U", "program": "The DFT code, phono3py 4.13 and FourPhonon 1.3, with our own scripts for the force constants", "known_error": "In our test of r²SCAN near 300 K on 7 crystals with such strongly damped phonons, it was typically a factor of 1.4 from the measured value, and mostly too low. None of those was a metal or a magnet, or held hydrogen."}, "notes": ["The crystal is taken as perfectly ordered, and any mixing of its elements on one kind of site, as in a solid solution, would usually lower the conductivity, and greatly if their masses differ widely.", "The conductivity is a mean over directions, for the perfect lattice as it is at 0 K, whether or not that survives to this temperature.", "The force constants were fitted to the forces in 70 randomly displaced supercells, with Born charges found by perturbation theory with PBEsol+U, on the crystal as relaxed in that, with a U of 3.9 eV on Mn and 6.2 eV on W.", "The forces are those of the antiferromagnetic state that was calculated, at 0 K. Heat that the spins carry is left out, and so is their scattering of phonons. That scattering would lower the lattice's part, above all where the spins are disordered. In our test at 300 K, MnF₂, MnO and MnTe, and NiO and Fe₂O₃ with a U, came out at 0.7 to 1.4 times their measured conductivities, but Cr₂O₃ at 3.4 times.", "The strongest bonds set the cubic forces' share, which says little of a loosely held atom.", "The carriers' medians are weighted by the heat that each mode carries, and that of the free path needn't be the product of the other two. These medians follow whichever modes still carry the heat, so more scattering can raise them.", "Branches are counted from the lowest at each wavevector.", "The phonons' mesh has 1,089 wavevectors, and a listed mode's share of the heat is that of all its equivalent wavevectors together. The modes nearest Γ also stand for the longer waves that the mesh misses, so their shares, and those of the lowest frequencies, depend on the mesh.", "Tunnelling between branches is in the conductivity, and is left out of the shares of the heat and of the medians.", "An element's sites are numbered in the order in which the structure lists them.", "The heat capacity and the diffusivity too are the vibrations' alone.", "Wavevectors q are in the reciprocal axes of the conventional cell.", "The values leave out spin–orbit coupling.", "The remaining notes are on the crystal's structure and ground state.", "In our tests on oxides of divalent Mn or Ni, the gap in r²SCAN with a U was mostly too narrow, by up to 1.8 eV.", "With spin–orbit coupling a gap in r²SCAN+U is usually too narrow, so it needn't be nearer the real one than the gap without.", "r²SCAN+U can choose the wrong magnetic order, or give one to a crystal that really has none."], "caution": "Some of these results are doubtful; see the notes after them.", "values": {"conductivity_W_per_m_K": 3.0, "conductivity_by_axis_W_per_m_K": {"a": 3.1, "b": 3.1, "c": 2.9}, "isotopically_pure_conductivity_W_per_m_K": 3.1, "conductivity_in_100_nm_grains_W_per_m_K": 2.4, "conductivity_by_axis_within_one_100_nm_grain_W_per_m_K": {"a": 2.5, "b": 2.5, "c": 2.2}, "frequency_below_which_heat_is_carried_in_100_nm_grains_cm-1": {"50%": 73, "90%": 184}, "percent_of_heat_by_the_lowest_three_branches_in_100_nm_grains": 86, "lattice_thermal_diffusivity_mm2_per_s": 0.87, "isochoric_heat_capacity_MJ_per_m3_K": 3.51, "heat_carriers": {"median_free_path_nm": 21, "median_speed_km_per_s": 3.3, "median_lifetime_ps": 4.7, "percent_of_heat_capacity_that_carries_half_the_heat": 0.42}, "frequency_below_which_heat_is_carried_cm-1": {"50%": 62, "90%": 154}, "percent_of_heat_by_frequency_cm-1": {"0 to 50": 37, "50 to 100": 45, "100 to 150": 8, "150 to 200": 3, "200 to 250": 1, "250 to 300": 2, "over 300": 5}, "percent_of_heat_by_branch": {"1": 22, "2": 41, "3": 27, "4": 1, "5": 1, "6": 1, "7 to 30": 7}, "modes_that_carry_the_most_heat": [{"branch": 3, "at": "q = (1/11, 0, 0)", "equivalent_wavevectors": 6, "frequency_cm-1": 45, "speed_km_per_s": 6.5, "lifetime_ps": 12, "percent_of_heat": 7.2}, {"branch": 2, "at": "q = (1/11, 0, 0)", "equivalent_wavevectors": 6, "frequency_cm-1": 25, "speed_km_per_s": 3.8, "lifetime_ps": 29, "percent_of_heat": 5.7}, {"branch": 2, "at": "q = (1/11, 0, 1/3)", "equivalent_wavevectors": 6, "frequency_cm-1": 40, "speed_km_per_s": 3.7, "lifetime_ps": 30, "percent_of_heat": 5.7}, {"branch": 3, "at": "q = (0, 0, 1/3)", "equivalent_wavevectors": 2, "frequency_cm-1": 51, "speed_km_per_s": 6.2, "lifetime_ps": 16, "percent_of_heat": 4.0}, {"branch": 2, "at": "q = (0, 1/11, 1/3)", "equivalent_wavevectors": 6, "frequency_cm-1": 39, "speed_km_per_s": 3.6, "lifetime_ps": 18, "percent_of_heat": 3.2}, {"branch": 1, "at": "q = (1/11, 0, 0)", "equivalent_wavevectors": 6, "frequency_cm-1": 21, "speed_km_per_s": 3.2, "lifetime_ps": 21, "percent_of_heat": 3.1}, {"branch": 1, "at": "q = (0, 1/11, 1/3)", "equivalent_wavevectors": 6, "frequency_cm-1": 38, "speed_km_per_s": 3.7, "lifetime_ps": 16, "percent_of_heat": 3.0}, {"branch": 2, "at": "q = (1/11, 1/11, 0)", "equivalent_wavevectors": 6, "frequency_cm-1": 44, "speed_km_per_s": 3.6, "lifetime_ps": 16, "percent_of_heat": 2.3}], "heat_capacity_weighted_anharmonic_linewidth_percent_of_frequency": 4.6, "cubic_forces_at_classical_thermal_displacements_percent_of_harmonic": 23, "four_phonon_percent_of_heat_carrying_phonons_scattering": 10, "tunnelling_percent_of_conductivity": 19}, "structure": {"cell": {"a": 5.182, "c": 14.025}, "sites": [["Mg", "3a", 0, 0, 0], ["Mg", "3a", 0, 0, 0.4999], ["Mn", "3a", 0, 0, 0.2167], ["W", "3a", 0, 0, 0.7035], ["O", "9b", 0.0035, 0.6424, 0.4338], ["O", "9b", 0.0077, 0.291, 0.6093]], "relaxed_in": "r²SCAN+U (U = 1.7 eV on Mn and 3 eV on W)", "starting_structure": "a calculated one from the Materials Project"}, "ground_state": {"method": "r²SCAN+U", "program": "dft", "energy_above_hull_meV_per_atom": 17, "magnetic_order": "antiferromagnetic"}, "notes_on_the_results": {"notes": ["The conductivity would be 9% higher without four-phonon scattering, and unchanged in the relaxation-time approximation.", "Our own correction for the longest sound waves, which phono3py's mesh samples poorly, gives 13% of the conductivity.", "The grains' walls are taken to scatter every phonon. The conductivity in grains includes 0.58 W/(m K) of tunnelling, which was calculated again with the walls' scattering added to the modes' widths. The values by axis within one grain include tunnelling.", "Tunnelling isn't calculated again for the mean values without four-phonon scattering and with one isotope of each element, but is held at 0.58 W/(m K).", "By the fitted force constants, the lowest optical mode at Γ is 157 cm⁻¹, moving the atoms mostly along c, with 69% of its kinetic energy on Mn and 11% on W; and the lowest mode of the waves that double the cell, at q = (0, 0, 3/2), is 90 cm⁻¹, moving the atoms mostly perpendicular to c, with 66% of its kinetic energy on W and 21% on O (13% on O1). A mode can be low because its atoms are heavy, so these shares needn't show which atom is held most loosely.", "At 600 K its phonons are strongly damped. Heat then also shifts their frequencies, which is left out, and can change the value by a third or more.", "A separate calculation of its harmonic spectrum, by frozen waves, found no imaginary mode at its own wavevectors."]}, "run_times": {"this_property": ["Drawing of randomly displaced supercells: 3 s on 4 vCPUs (AMD EPYC).", "r²SCAN+U single point, 2 runs (100 atoms, 4 k-points, spin-polarised): 20 to 21 s each on 16 vCPUs (AMD EPYC).", "r²SCAN+U single point, 72 runs (spin-polarised): from 20 s (60 atoms, 6 k-points) to 3.6 min (100 atoms, 2×2×2 k-mesh) on 4 vCPUs, summing to 94 min.", "PBEsol+U single point (20 atoms, 49 k-points, spin-polarised): 3 s on one H100 GPU.", "PBEsol+U single point (20 atoms, 196 k-points, spin-polarised): 36 s on 4 vCPUs (Intel Xeon 6975P-C).", "PBEsol+U relaxation (20 atoms, 49 k-points, spin-polarised, 6 steps): 12 s on 4 vCPUs (Intel Xeon 6975P-C).", "PBEsol+U single point with band energies, 3 runs (20 atoms, 196 k-points, spin-polarised): from 34 s (bands at 15 k-points) to 3.2 min (bands at 48 k-points) on 4 vCPUs, summing to 4.6 min.", "PBEsol+U DFPT permittivity and Born charges with their ground state (20 atoms, 81 k-points, further k-points of its own for the field's response, spin-polarised): 24 s on 16 vCPUs (AMD EPYC).", "phono3py and FourPhonon, phonon Boltzmann transport with three-phonon scattering and randomly sampled four-phonon processes, after a fit of force constants to given forces (10 atoms, 1,089 three-phonon q-points): 4.1 min on 16 vCPUs (AMD EPYC).", "Together these used 8.0 vCPU-hours and 3 s of an H100."]}}